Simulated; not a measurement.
{"formula": "NiPdSb", "space_group": "P4/nmm", "property": "relaxed structure and formation energy", "method": {"name": "r²SCAN", "program": "dft", "known_error": "On compounds other than oxides and halides in our tests, it missed measured formation enthalpies by 0.06 eV per atom and volumes by 1.6% on average. Its competing phases and elements may have used any of our builds. Put on one zero, their energies agreed within 0.13 meV per atom in nine of ten, but about one magnetic run in fifty ended in another state."}, "notes": ["A learned potential took the relaxation's first steps, and DFT finished it. No distortion of lower symmetry was looked for, except any that an order of spins or orbitals brings, so the crystal may be unstable against one.", "The values with spin–orbit coupling rest on a further run, with no atom moved. All the others leave it out.", "The hull is built from a list of measured and predicted phases of these elements, in the same method. Most of those were relaxed by a learned potential and then loosely by DFT, which in a few left the potential's cell as it was.", "In our tests the cohesive energies of 22 transition metals missed by 0.4 eV per atom on average, and a compound carries its elements' errors in proportion.", "The states at the Fermi level are averaged over about 0.1 eV."], "caution": "Some of these results are doubtful; see the notes after them.", "structure": {"origin_choice": 2, "cell": {"a": 3.975, "c": 6.186}, "sites": [["Ni", "2a", 0.75, 0.25, 0], ["Pd", "2c", 0.25, 0.25, 0.3021], ["Sb", "2c", 0.25, 0.25, 0.7373]], "relaxed_in": "r²SCAN", "before_relaxation": {"source": "a calculated one from the Alexandria database", "space_group": "P4/nmm", "origin_choice": 2, "cell": {"a": 3.993, "c": 6.283}, "sites": [["Ni", "2a", 0.75, 0.25, 0], ["Pd", "2c", 0.25, 0.25, 0.3036], ["Sb", "2c", 0.25, 0.25, 0.7335]]}}, "values": {"formation_energy_eV_per_atom": -0.265, "energy_above_hull_meV_per_atom": 47, "cohesive_energy_eV_per_atom": 4.03, "band_gap_eV": 0.0, "states_at_fermi_level_per_eV_per_atom": 0.67, "unenhanced_sommerfeld_coefficient_mJ_per_K2_per_mol_of_atoms": 1.58, "density_g_per_cm3": 9.75, "volume_Å3_per_atom": 16.29, "magnetic_order": "none", "formation_energy_with_spin_orbit_eV_per_atom": -0.259, "band_gap_with_spin_orbit_eV": 0.0, "states_at_fermi_level_with_spin_orbit_per_eV_per_atom": 0.67, "dimensions_of_bonding": 3, "is_polar": false, "nearest_neighbours_Å": {"Ni–Sb": 2.57, "Pd–Sb": 2.69}, "neighbours": {"Ni": "4 Sb at 2.57 Å, 4 Pd at 2.73 Å and 4 Ni at 2.81 Å [cuboctahedron]", "Pd": "5 Sb (1 at 2.69 and 4 at 2.82 Å) and 4 Ni at 2.73 Å", "Sb": "4 Ni at 2.57 Å and 5 Pd (1 at 2.69 and 4 at 2.82 Å)"}, "shortest_distances_of_other_pairs_Å": {"Pd–Pd": 3.73, "Sb–Sb": 3.98}, "lowest_mixture_of_other_formulas": [{"formula": "Pd8Sb3", "space_group": "R-3c", "share_of_atoms": 0.458, "formation_energy_eV_per_atom": -0.45, "structure_is_from": "the Materials Project"}, {"formula": "NiSb", "space_group": "P6_3/mmc", "share_of_atoms": 0.417, "formation_energy_eV_per_atom": -0.255, "structure_is_from": "the Materials Project"}, {"formula": "Ni", "share_of_atoms": 0.125}], "energy_above_that_mixture_meV_per_atom": 47}, "notes_on_the_results": {"notes": ["In a separate calculation of its elastic constants at 0 K, a strain lowered the structure's energy, so it came out mechanically unstable. These values are for it undistorted.", "The formation energy is relative to ferromagnetic fcc Ni, fcc Pd (ferromagnetic in r²SCAN, unlike the real metal; the moments lower that metal by about 10 meV per Pd atom) and rhombohedral Sb.", "Another structure of this formula, one built by analogy in space group P-62m, lies 27 meV per atom above the crystal.", "No lower state came from starting with parallel or opposed spins."]}, "run_times": {"relaxation_and_ground_state": ["The learned potential PET-OMat, first guess at the structure, which DFT may not use (6 atoms): 10 s on 4 vCPUs (AMD EPYC).", "r²SCAN single point, 13 runs: from 6 s (6 atoms, 500 k-points, light settings) to 26 s (12 atoms, 196 k-points, spin-polarised, light settings) on 4 vCPUs, summing to 2.9 min.", "r²SCAN single point (12 atoms, 250 k-points, spin-polarised, light settings): 20 s on 16 vCPUs (AMD EPYC).", "r²SCAN relaxation (6 atoms, 384 k-points, 5 steps): 13 s on 4 vCPUs (Intel Xeon).", "r²SCAN single point with band energies (6 atoms, 490 k-points, bands at 209 k-points): 24 s on 4 vCPUs (Intel Xeon).", "r²SCAN single point with density of states (6 atoms, 216 k-points, 1,728-point k-mesh for the density of states): 20 s on 4 vCPUs (Intel Xeon).", "r²SCAN+SOC single point with density of states (6 atoms, 216 k-points, 1,728-point k-mesh for the density of states): 16 s on 16 vCPUs (AMD EPYC).", "Together these used 26 vCPU-minutes."]}}